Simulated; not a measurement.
{"formula": "Ba7SiO4(BO3)3Br", "space_group": "P6_3mc", "property": "effective masses", "method": {"name": "r²SCAN without spin–orbit coupling or phonons, as the bare bands' conductivity masses, averaged over each edge's carriers at 300 K", "program": "The DFT code and BoltzTraP2 26.3.1", "known_error": "We have no test on bands as narrow as its holes', whose masses depend strongly on the functional, and whose real carriers often hop as small polarons, while in our tests the electrons' masses of 12 semiconductors were 8% off HSE06's."}, "notes": ["A carrier's mass is the harmonic mean over directions.", "The distance to the next band is the least at one k-point, among the states within 0.1 eV of the edge.", "Values are capped at 50 mₑ. A heavier mass is only rough, and the interpolation's noise can make it far too light.", "The remaining notes are on the crystal's structure and ground state.", "The gap in r²SCAN is typically 20 to 30% too narrow, by our tests."], "structure": {"cell": {"a": 11.351, "c": 7.354}, "sites": [["Ba", "2b", "1/3", "2/3", 0], ["Ba", "6c", 0.1486, 0.8514, 0.3024], ["Ba", "6c", 0.4739, 0.5261, 0.6449], ["Si", "2b", "1/3", "2/3", 0.4097], ["B", "6c", 0.1853, 0.8147, 0.8497], ["O", "2b", "1/3", "2/3", 0.6313], ["O", "6c", 0.1653, 0.8347, 0.6716], ["O", "6c", 0.4102, 0.5898, 0.3261], ["O", "12d", 0.0934, 0.396, 0.9424], ["Br", "2a", 0, 0, 0.0201]], "relaxed_in": "r²SCAN", "starting_structure": "a measured one from the Crystallography Open Database"}, "values": {"electron_mass_mₑ": 1.8, "electron_masses_by_direction_mₑ": {"in the ab plane": 1.7, "along c": 1.8}, "electron_density_of_states_mass_mₑ": 2.5, "effective_density_of_conduction_states_at_300_K_per_cm3": 9.9e+19, "conduction_bottom_at": "Γ", "distance_to_the_next_conduction_band_eV": 0.0, "hole_mass_mₑ": 12, "hole_masses_by_direction_mₑ": {"in the ab plane": "over 50", "along c": 4.5}, "hole_density_of_states_mass_mₑ": 14, "effective_density_of_valence_states_at_300_K_per_cm3": 1.3e+21, "valence_top_at": "Γ", "distance_to_the_next_valence_band_eV": 0.0}, "ground_state": {"method": "r²SCAN", "program": "dft", "energy_above_hull_meV_per_atom": 4, "magnetic_order": "none"}, "notes_on_the_results": {"notes": ["Two bands meet at the conduction bottom, to within 5 meV.", "Holes, whose edge lies at Γ: 81 mₑ in the ab plane and 4.53 along c, with a harmonic mean of 12.2. Their density-of-states mass, with all bands and valleys, is 13.7 mₑ. At the edge's own wavevector, the next band lies 0.01 eV lower. Among the states within 0.1 eV of the edge, that vertical distance falls to zero."]}, "run_times": {"this_property": ["r²SCAN single point with band energies, 5 runs (50 atoms, 12 k-points): from 23 s (bands at 16 k-points) to 3.8 min (bands at 320 k-points) on 16 vCPUs (AMD EPYC), summing to 8.9 min.", "BoltzTraP2, band interpolation and Boltzmann transport (50 atoms, 12 bands, 84 irreducible k-points): 3 s on 4 vCPUs (AMD EPYC).", "Together these used 2.4 vCPU-hours."]}}